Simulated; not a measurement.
{"formula": "AlICl6", "space_group": "P2_1", "property": "point defect", "of": {"defect": "Mg on Al's site"}, "method": {"name": "HSE06 supercell at one k-point, with the atoms held where r²SCAN+rVV10 left them after a search in PBEsol, and corrected for its size", "program": "VASP 6.6.1, with our DFT code for the band gap and the permittivities, and pydefect 0.10.1 for the correction", "known_error": "Only two deep acceptors' levels were checked, which were 0.06 and 0.13 eV deeper than measured; it binds localised holes less deeply than our study in r²SCAN, by up to 2 eV in the widest gaps."}, "notes": ["The remaining notes are on the crystal's structure and ground state.", "The gap of a halide in r²SCAN+rVV10 is typically 25 to 35% too narrow, by our tests.", "With spin–orbit coupling a gap in r²SCAN+rVV10 is usually too narrow, so it needn't be nearer the real one than the gap without."], "caution": "Some of these results are doubtful; see the notes after them.", "values": {"host_band_gap_eV": 3.42, "stable_charges": [1, -1], "further_charges_may_be_stable": true, "transition_levels": [{"charges": "+1/-1", "above_valence_band_eV": 1.02, "below_conduction_band_eV": 2.4}]}, "structure": {"cell": {"a": 6.052, "b": 10.849, "c": 6.981, "beta": 97.88}, "sites": [["Al", "2a", 0.0867, 0, 0.0215], ["I", "2a", 0.4856, 0.3422, 0.3062], ["Cl", "2a", 0.1888, 0.1272, 0.8224], ["Cl", "2a", 0.1932, 0.8138, 0.9521], ["Cl", "2a", 0.1998, 0.04, 0.315], ["Cl", "2a", 0.2005, 0.3868, 0.4915], ["Cl", "2a", 0.2778, 0.4924, 0.0007], ["Cl", "2a", 0.3053, 0.714, 0.4681]], "relaxed_in": "r²SCAN+rVV10", "starting_structure": "a measured one from the Crystallography Open Database"}, "ground_state": {"method": "r²SCAN+rVV10", "program": "our DFT code", "energy_above_hull_meV_per_atom": 9, "magnetic_order": "none"}, "notes_on_the_results": {"notes": ["Charges from +1 to −1 were calculated, in a supercell of 48 atoms whose images lie 9.8 Å apart. There, at one k-point, VASP relaxed nine defect structures with PBEsol, and then, with r²SCAN+rVV10, the best at each charge that the defect held. A relaxation stops, often at its first step in the second functional, once it is predicted to gain under 4 meV more in the first or 8 meV in the second, and that gain is counted. One that runs out of steps may have up to 50 meV left. The size correction (after Kumagai and Oba) uses a static permittivity of 4.1 to 7.1 by axis.", "VASP then ran HSE06 on three of the defect's structures and on the perfect cell, with the atoms held. Those are the states that were stable in r²SCAN or might become so, and the hybrid hasn't tested any other charge. The valence-band top is the perfect cell's highest level, moved by r²SCAN's step from its k-point to the true top, and the gap of 3.4 eV is HSE06's by our DFT code. These values leave out spin–orbit coupling, which narrows the ground state's gap by 0.12 eV.", "As the Fermi level rises through the gap, the defect's charge goes from +1 to −1. (+1/−1) lies 1.02 eV above the valence-band top and 2.40 eV below the conduction-band bottom. It takes more than one electron at once, but there the charge 0 lies 0.02 eV higher, so near that a negative U isn't shown.", "Counting from the valence-band top, the study from r²SCAN+rVV10's energies, in the same gap, has (+1/0) unsettled at 0.17 eV; (0/−1) at 1.59 eV.", "At a charge of −1, it has 4 Cl at 2.27 to 2.39 Å, where Al had 4 Cl at 2.11 to 2.19 Å. At a charge of +1, it has 4 Cl at 2.33 to 2.56 Å, where Al had 4 Cl at 2.11 to 2.19 Å, and lies 2.0 Å off the site, and 2 Cl atoms have moved 1.0 to 1.1 Å off their sites.", "The study in r²SCAN traps a hole 1.59 eV from the valence-band top, at a charge of 0. Methods can differ by half an eV or more on such a carrier, even on one structure.", "At a charge of +1 it has moved so far that it is really an interstitial beside a vacancy. This Mg has no valence electron left to give once the defect's charge is −1, so at +1 the further holes are on the host's atoms, some of which may have formed a new bond. Only the nearest neighbours are listed, so longer bonds may be left out.", "HSE06 often makes so wide a gap too narrow, by a few tenths of an eV or, in the widest, by over 2 eV, so levels may lie further from one edge or both than is given, and one just inside the true gap may be missed."]}, "run_times": {"this_property": ["Our DFT code, r²SCAN single point (16 atoms, 24 k-points): 13 s on 4 vCPUs (Intel Xeon).", "Our DFT code, r²SCAN single point (16 atoms, 90 k-points): 26 s on 16 vCPUs (Intel Xeon).", "Our DFT code, r²SCAN single point with band energies (16 atoms, 24 k-points, bands at 79 k-points): 21 s on 16 vCPUs (Intel Xeon).", "Our DFT code, r²SCAN single point with band energies, 2 runs (16 atoms): 25 s (48 k-points, bands at 4 k-points) and 28 s (24 k-points, bands at 15 k-points) on 4 vCPUs (Intel Xeon).", "Our DFT code, HSE06 single point with band energies (16 atoms, 24 k-points, bands at 3 k-points): 2.2 min on 16 vCPUs (Intel Xeon).", "Our DFT code, r²SCAN DFPT Γ-point phonons, permittivity and Born charges with their ground state (16 atoms, 40 k-points, 192-point k-mesh for the field's response in a reduced basis): 22 min on 16 vCPUs (Intel Xeon).", "pydefect, finite-size charge corrections, 19 runs: 2 to 3 s each on 4 vCPUs, summing to 42 s.", "Its runs, timed or not, include those on the perfect crystal, and the semilocal search for the defect's structures."]}}